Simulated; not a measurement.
{"formula": "CaPd4ZnSb2", "space_group": "R-3m", "property": "plasma frequency and Fermi velocity", "method": {"name": "r²SCAN", "program": "The DFT code and BoltzTraP2 26.3.1", "known_error": "In our tests on 28 metals, its plasma frequencies missed the measured ones by 13% in the median and were mostly too high, most of all in the magnets Fe and FeSn, at 1.7 and 2.6 times the measured."}, "notes": ["BoltzTraP2 interpolated the bands from 2893 irreducible k-points. The sums over the Fermi surface are at 300 K, without spin–orbit coupling. The plasma frequency is Drude's, unscreened. All electrons are taken to have one mean free path λ, which isn't calculated. Correlations that make electrons heavier are left out."], "values": {"plasma_frequency_eV": 4.49, "rms_fermi_velocity_1e5_m_per_s": 5.96, "resistivity_times_mean_free_path_1e-16_ohm_m2": 15.8, "lowest_plasma_frequency_eV": 1.99, "highest_plasma_frequency_eV": 5.32, "resistivity_times_mean_free_path_along_best_axis_1e-16_ohm_m2": 11.9, "resistivity_times_mean_free_path_along_worst_axis_1e-16_ohm_m2": 46.0}, "structure": {"cell": {"a": 4.489, "c": 26.357}, "sites": [["Ca", "3a", 0, 0, 0], ["Pd", "6c", 0, 0, 0.1417], ["Pd", "6c", 0, 0, 0.4061], ["Zn", "3b", 0, 0, 0.5], ["Sb", "6c", 0, 0, 0.2482]], "relaxed_in": "r²SCAN", "starting_structure": "a calculated one from the Alexandria database"}, "ground_state": {"method": "r²SCAN", "program": "dft", "energy_above_hull_meV_per_atom": 106, "magnetic_order": "none"}, "notes_on_the_results": {"notes": ["The plasma frequency is 5.32 eV in the ab plane and 1.99 along c, with a root mean square of 4.49. On their own k-mesh, these sums have 0.42 states per eV and atom at the Fermi level.", "The resistivity times λ is 11.9 × 10⁻¹⁶ Ω m² in the ab plane and 46.0 along c, with a harmonic mean of 15.8."]}, "run_times": {"this_property": ["r²SCAN single point with band energies (8 atoms, 392 k-points, bands at 60 k-points): 17 s on 4 vCPUs (AMD EPYC).", "r²SCAN single point with band energies, 9 runs (8 atoms, 392 k-points): from 9 s (bands at 144 k-points) to 24 s (bands at 1,446 k-points) on 16 vCPUs, summing to 2.4 min.", "BoltzTraP2, band interpolation and Boltzmann transport, 5 runs (8 atoms, 6 bands): from 5 s (60 irreducible k-points) to 63 s (2,893 irreducible k-points) on 4 vCPUs (AMD EPYC), summing to 94 s.", "Together these used 46 vCPU-minutes."]}}